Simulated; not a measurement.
{"formula": "Ca3EuCl4F4", "space_group": "P4mm", "property": "magnetic ground state among collinear orders", "method": {"name": "r²SCAN", "program": "dft", "known_error": "On compounds whose moments are Eu's in our tests, it told rightly whether a magnet has a net moment or is an antiferromagnet in 40 of 65, gave a net moment to 25 of the 51 antiferromagnets, and gave moments to all 6 that have no magnetic order. Its competing phases and elements may have used any of our builds. Put on one zero, their energies agreed within 0.13 meV per atom in nine of ten, but about one magnetic run in fifty ended in another state."}, "notes": ["The moments are spins alone, and a site's is that within a sphere whose radius is about 0.4 of its atom's shortest bond.", "r²SCAN can make the volume of a compound of divalent Eu 5% too small.", "r²SCAN puts europium's filled 4f states too high, so the real gap may be much wider than r²SCAN's."], "caution": "Some of these results are doubtful; see the notes after them.", "values": {"magnetic_order": "ferromagnetic", "kind_of_order_is_decided_in_this_method": false, "net_moment_μB_per_formula_unit": 7.0, "magnetisation_T": 0.38, "site_moments_μB": {"Eu": 6.75}, "list_of_orders": [{"order": "parallel spins", "energy_meV_per_magnetic_atom": 0}, {"order": "spins opposed in none of the Eu–Eu pairs at 3.93 Å, none at 5.56 Å and all at 13.74 Å", "energy_meV_per_magnetic_atom": 0.0}, {"order": "spins opposed in half of the Eu–Eu pairs at 3.93 Å, half at 5.56 Å and none at 13.74 Å", "energy_meV_per_magnetic_atom": 1.0}, {"order": "spins opposed in all of the Eu–Eu pairs at 3.93 Å, none at 5.56 Å and none at 13.74 Å", "energy_meV_per_magnetic_atom": 1.3}]}, "structure": {"cell": {"a": 3.93, "c": 13.743}, "sites": [["Ca", "1a", 0, 0, 0], ["Ca", "1a", 0, 0, 0.4884], ["Ca", "1b", 0.5, 0.5, 0.1898], ["Eu", "1b", 0.5, 0.5, 0.6924], ["Cl", "1a", 0, 0, 0.2664], ["Cl", "1a", 0, 0, 0.771], ["Cl", "1b", 0.5, 0.5, 0.4081], ["Cl", "1b", 0.5, 0.5, 0.9193], ["F", "2c", 0.5, 0, 0.0935], ["F", "2c", 0.5, 0, 0.5827]], "relaxed_in": "r²SCAN", "starting_structure": "a calculated one, made by putting other elements into a structure from the Materials Project or the Crystallography Open Database and relaxing it with the learned potential PET-OMat"}, "ground_state": {"method": "r²SCAN", "program": "dft", "energy_above_hull_meV_per_atom": 6}, "notes_on_the_results": {"notes": ["By their coarse meshes of k-points, the list's energies can be several meV off.", "The magnetic order is undecided, since the lowest states are too close to rank with confidence. One of them has opposed spins and no net moment, and the values are for another.", "This is the lowest state found from seven collinear starts. The list's distances and energies, per Eu, are from rougher runs with fewer k-points, on the structure relaxed from parallel spins. With the full k-points, and relaxed only where that promised a gain, the best other state lies within 0.1 meV per Eu of it. In the rougher runs, an opposed order at +1.3 meV per Eu has a gap in r²SCAN that is 0.12 eV wider than parallel spins'. The list leaves out further states, from +1.3 up."]}}